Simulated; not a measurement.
{"formula": "Rh4Zn2SnSi", "space_group": "P4/mmm", "property": "Bader charges", "method": {"name": "r²SCAN, with Bader's analysis of the density", "program": "our DFT code", "known_error": "In our tests on over 100 crystals, our DFT code's and VASP's mean charges of an element differed by 0.01 e in the median, and by about 0.3 e at most, in perchlorates, where our DFT code's match a calculation with all the electrons."}, "notes": ["Sites are numbered by element in the order of the structure's list, and are given only where an element's atoms differ by 0.05 e or more.", "A Bader charge is not an oxidation state: in a salt it's usually smaller, and in an alloy it also counts how the atoms share the space.", "Our own script averages the atoms' charges, and gives any maximum of the density on a bond between two like atoms of a non-metal or metalloid to those atoms.", "Electrons between the atoms, as in an electride, count as an atom's unless the density has a maximum there.", "The values leave out spin–orbit coupling."], "structure": {"cell": {"a": 4.137, "c": 6.494}, "sites": [["Rh", "4i", 0, 0.5, 0.2277], ["Zn", "1a", 0, 0, 0], ["Zn", "1d", 0.5, 0.5, 0.5], ["Sn", "1b", 0, 0, 0.5], ["Si", "1c", 0.5, 0.5, 0]], "relaxed_in": "r²SCAN", "starting_structure": "a calculated one from the Open Quantum Materials Database"}, "values": {"mean_charges_e": {"Rh": -0.64, "Zn": 0.53, "Sn": 0.73, "Si": 0.76}, "charges_of_unlike_sites_e": {"Zn1": 0.57, "Zn2": 0.49}, "mean_basin_volumes_Å3": {"Rh": 16.2, "Zn": 10.3, "Sn": 15.1, "Si": 10.6}}, "ground_state": {"method": "r²SCAN", "program": "our DFT code", "energy_above_hull_meV_per_atom": 38, "magnetic_order": "none"}, "run_times": {"this_property": ["Our DFT code, r²SCAN single point with Bader charges (8 atoms, 810 k-points): 22 s on 4 vCPUs (AMD EPYC)."]}}